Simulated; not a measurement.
{"material": "amorphous Si₉₅Al₅ oxynitride with 37% N", "nominal_atomic_percent": {"Al": 1.88, "N": 23.12, "O": 39.38, "Si": 35.63}, "how_its_cells_were_made": "The learned potential PET-MAD-S 1.6 cooled 6 melts of about 104 atoms (starting temperature 3800 to 4400 K) at 84 to 96 K/ps, with its pressure corrected to DFT's, to 45% of their starting temperature, and then to 300 K in a few ps. VASP, in r²SCAN+rVV10 without spin, then relaxed each glass's atoms and volume at 0 K. Springs kept the hot anions from pairing. So fast a quench leaves more disorder than a real glass has, and the composition may really crystallise or unmix.", "cells": 6, "density": {"method": "The volume that VASP's r²SCAN+rVV10 gave after the learned potential's quench.", "known_error": "It was 4% from the measured density (root mean square) in 45 oxide glasses and dense films.", "g_per_cm3": 2.52}, "thermal_conductivity": {"method": "Calculated by the harmonic theory of Allen and Feldman, in r²SCAN+rVV10 without spin, by our plane-wave PAW DFT code. That relaxed each cell's atoms again at its volume, to 0.003 eV/Å, and found its force constants by perturbation theory, at 500 eV and Γ. They were interpolated to 4×4×4 wavevectors, with the long-ranged forces of the Born charges. A mode's diffusivity sums its couplings to the others by the heat flux, and we gave that sum's delta function a Gaussian's standard deviation of 1.5 to 1.6 meV, which is four spacings of the lower half of the modes. The modes have Bose–Einstein statistics, and the structure is frozen at every temperature. Anharmonicity, the long free paths of sound waves, any electrons' heat and a film's interfaces are left out.", "known_error": "It usually reads low, and it failed its check on films. For about 55 bulk oxide glasses at room temperature, it gave a median 0.8 of the measured value, and 0.65 to 1.1 for eight in ten. About a quarter of those were measured as diffusivities, which we multiplied by our own heat capacities. For 19 oxide and nitride films the median was 0.8 too, but that range was 0.5 to 1.6, and it predicted the changes between one laboratory's films no better than assuming none. In–Zn and In–Ga–Zn oxides read 0.45 to 0.75, and no oxide of Hf or Zr could be checked. Other temperatures are nearly unchecked, and the cold values can be much lower still, as Si₃N₄'s was at 100 K.", "numerical_tests": "In tests on three to fourteen oxide cells each, other k-points, a higher cutoff or HSE06 moved the value at 300 K by under 2%. Twice the atoms moved Al₂O₃'s by 2%, and SiO₂'s by −1 ± 8%. VASP's force constants, with our own sum, agreed within 3% in two cells.", "at_300_k_w_per_m_k": 1.0, "its_standard_error_over_the_cells": 0.02, "by_cell_at_300_k_w_per_m_k": {"1": 1.01, "2": 1.03, "3": 1.06, "4": 0.97, "5": 0.995, "6": 0.937}, "thermal_diffusivity_at_300_k_mm2_per_s": 0.553, "by_temperature_w_per_m_k": {"100 K": 0.429, "150 K": 0.641, "200 K": 0.797, "250 K": 0.913, "300 K": 1.0, "400 K": 1.12, "500 K": 1.2, "600 K": 1.25}}, "minimum_thermal_conductivity": {"method": "Cahill and Pohl's formula, for comparison, with the speeds of sound from Voigt's averages of VASP's r²SCAN+rVV10 elastic constants. For those a learned potential proposed how the ions follow a strain.", "known_error": "For about 75 oxides and nitrides, the value at 300 K was a median 1.0 times the measured one, and 0.7 to 1.6 for eight in ten. Such cells' Young's moduli average about a fifth under the measured ones, so the speeds are probably a tenth low.", "longitudinal_and_transverse_speeds_km_per_s": [7.36, 4.34], "at_300_k_w_per_m_k": 1.3, "at_high_temperature_w_per_m_k": 1.6}, "thermodynamics": {"method": "Our harmonic sums over the same r²SCAN+rVV10 modes of our DFT code, at constant volume.", "known_error": "They weren't checked against measurements. They leave out anharmonicity, expansion, the glass transition and the configurational entropy.", "heat_capacity_j_per_g_k": {"100 K": 0.219, "150 K": 0.371, "200 K": 0.505, "250 K": 0.62, "300 K": 0.718, "400 K": 0.866, "500 K": 0.966, "600 K": 1.03}, "vibrational_entropy_at_300_k_j_per_k_and_mole_of_atoms": 12.3, "zero_point_energy_mev_per_atom": 107.0}, "vibrations": {"method": "Our sums over the same harmonic r²SCAN+rVV10 modes and Allen–Feldman diffusivities of our DFT code, with the cells pooled. A participation ratio is 1 where all atoms share a mode's energy equally.", "known_error": "They weren't checked against measurements. In four cells of various glasses, VASP's wavenumbers agreed within about 5 cm⁻¹ (root mean square). So small a cell describes the lowest band poorly, and overstates a localised mode's participation ratio.", "columns": ["per cent of the modes", "their mean diffusivity in mm²/s", "per cent of the conductivity at 300 K", "their mean participation ratio at Γ", "per cent of the infrared intensity at Γ, by the Born charges of every cell"], "by_wavenumber_per_cm": {"0 to 100": [3.2, 1.169, 11.6, 0.38, 0.1], "100 to 200": [9.8, 0.829, 24.4, 0.48, 0.4], "200 to 300": [12.5, 0.641, 22.3, 0.46, 1.1], "300 to 400": [13.3, 0.53, 17.6, 0.49, 3.5], "400 to 500": [11.6, 0.419, 10.6, 0.46, 8.0], "500 to 600": [6.5, 0.359, 4.3, 0.39, 4.1], "600 to 700": [6.4, 0.349, 3.3, 0.34, 4.4], "700 to 800": [8.3, 0.247, 2.4, 0.3, 9.6], "800 to 900": [7.2, 0.187, 1.3, 0.23, 15.7], "900 to 1000": [6.5, 0.181, 0.8, 0.15, 18.6], "1000 to 1100": [6.8, 0.231, 0.8, 0.17, 20.9], "1100 to 1200": [5.3, 0.256, 0.5, 0.16, 8.9], "1200 to 1300": [2.4, 0.184, 0.1, 0.07, 4.2], "1300 to 1400": [0.1, 0.035, 0.0, 0.04, 0.1], "1400 to 1500": [0.1, 0.024, 0.0, 0.02, 0.4]}}, "dielectric_response": {"method": "Perturbation theory in r²SCAN+rVV10 by our DFT code, on a shifted 2×2×2 mesh, with the ions' part from the harmonic modes at Γ. One soft mode can dominate that part in a cell, so these are medians over every cell.", "known_error": "These weren't themselves checked against measurements. In 356 oxide cells both constants were a median 2% above those of a method in VASP, whose static constant erred by about 25% against measured oxides. That one was 1.6 to 1.8 times too high for five of nine films with much La or Zr, and only 0.4 to 0.6 of the four highest measured constants, those of Nb₂O₅, SrTa₂O₆, LaLuO₃ and a bismuth borate.", "electronic_dielectric_constant": 2.77, "static_dielectric_constant": 5.33, "mean_born_charges_e": {"Al": 2.66, "N": -2.08, "O": -1.76, "Si": 3.15}}, "run_times": ["r²SCAN+rVV10 relaxation, perturbation theory with a field and Allen–Feldman sums in our DFT code, 6 runs (104 atoms): 400 to 488 s each on 16 vCPUs (AMD EPYC)."]}